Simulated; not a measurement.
{"formula": "Zr2PTe2", "space_group": "R-3m", "property": "optical response and colour of a metal", "method": {"name": "r²SCAN+rVV10", "program": "dft", "known_error": "In our tests on 21 metals, its reflectance near 633 nm missed the measured one by 4 percentage points in the median, but by 19 to 28 in copper, TiN and AuAl₂, and in an earlier test by 38 in VN."}, "notes": ["The spectrum is that of independent particles, without local fields or spin–orbit coupling. The free electrons' damping isn't calculated, but taken as 0.1 eV. The transitions between bands are smeared by 0.1 eV, and their lifetimes, which would smooth peaks and dips, are left out.", "A reflectance is a flat surface's at normal incidence, and the colour is that of its mirror reflection in daylight. They and ε are means over polarisations. The film is free-standing and has that mean ε, and the sunlight is AM1.5G. The sphere is far smaller than the wavelength, and a value for a range is a mean over photon energy.", "Local fields would change ε most for light polarised perpendicular to its layers.", "The lowest plasmon is taken as the first energy at which ε₁ rises through zero with an ε₂ under 2, or under 5 if that zero is sharp. The strongest peak of energy loss can lie far higher. Over 8 eV ε₁ often grazes zero, so the plasmon can be many eV wide, and another zero could have counted. Its energy hasn't been tested against measurement."], "values": {"unscreened_plasma_energy_of_free_electrons_eV": 3.62, "least_unscreened_plasma_energy_over_polarisations_eV": 1.93, "polarisation_of_plasmon_and_onset": "across c", "lowest_plasmon_eV": 18.03, "interband_onset_eV": null, "reflectance_percent": {"450 nm": 39, "550 nm": 42, "633 nm": 39, "650 nm": 38}, "permittivity_at_633_nm": {"ε1": 12, "ε2": 11}, "interband_ε2": {"0.5 eV": 20, "0.75 eV": 14, "1 eV": 7.4, "1.25 eV": 6.5, "1.5 eV": 6.7, "2 eV": 12, "3 eV": 15, "5 eV": 6.8}, "colour_CIELAB": {"L*": 70, "a*": -3, "b*": 1, "C*": 3}, "sunlight_absorbed_by_an_opaque_piece_percent": 57, "daylight_through_a_10_nm_film_percent": 30, "width_of_hyperbolic_range_eV": 0.21, "absorption_of_a_small_sphere_in_water_um2_per_um3": {"400 to 700 nm": 10, "700 to 1350 nm": 8.5}, "mean_interband_ε2_from_800_to_2500_nm": 10}, "structure": {"cell": {"a": 3.835, "c": 29.634}, "sites": [["Zr", "6c", 0, 0, 0.3821], ["P", "3a", 0, 0, 0], ["Te", "6c", 0, 0, 0.2213]], "relaxed_in": "r²SCAN+rVV10", "starting_structure": "a calculated one from the Materials Project"}, "ground_state": {"method": "r²SCAN+rVV10", "program": "dft", "energy_above_hull_meV_per_atom": 0, "magnetic_order": "none"}, "notes_on_the_results": {"notes": ["The free electrons' plasma energy is 3.62 eV (4.2 across c and 1.9 along c). The plasmon is given for light polarised across c, where the crystal conducts best. That polarisation's ε₁ first rises through zero at 1.35 eV, but with an ε₂ of 7.5 that is too damped to count as a plasmon. The lowest zero that is sharp, or has little loss, is the plasmon at 18.03 eV.", "Up to 8 eV, the mean ε₂ of the transitions between bands has local peaks of 20 at 0.6 eV, 15 at 2.3 eV, 17 at 3.2 eV and 8.5 at 6.5 eV. For light polarised across c, the ε₂ of the transitions between bands is already over 1 at 0.3 eV, the lowest energy that is looked at, so no onset is given. A clear window, in which it stays under 1 just above the plasmon, is looked for only where the plasmon lies under 5 eV.", "At 633 nm, by axis, ε is 8.4 + 8.5i across c and 21 + 17i along c. Depending on the polarisation, it reflects 34% across c and 48% along c, a contrast of 14 points.", "Between 0.5 and 5 eV, a small sphere of it in water absorbs with its most prominent peak at 1.33 eV, where its cross-section for each volume is 11 μm² per μm³ and ε is −0.43 + 7.7i for the polarisation that absorbs most. By 5 eV that cross-section has risen further, to 63. The sphere's plasmon needs ε₁ near −3.5 and a small ε₂.", "From 0.75 eV to 0.96 eV the crystal is hyperbolic: ε₁ is negative for one polarisation and positive for another, and in both larger in size than ε₂. The loss matters least at 0.84 eV, where ε is −20 + 17i across c and 12 + 3.7i along c. Its lower end is set by the negative ε₁, and just beyond it ε is −25 + 25i across c. Its upper end is set by the negative ε₁, and just beyond it ε is −11 + 12i across c."]}, "run_times": {"this_property": ["r²SCAN+rVV10 single point with independent-particle optics (5 atoms, 578 k-points, 46 empty bands, k·p interpolation between the k-points): 30 min on 4 vCPUs (AMD EPYC)."]}}